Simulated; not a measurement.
{"formula": "Yb2NiIrO6", "space_group": "C2/m", "property": "relaxed structure and formation energy", "method": {"name": "r²SCAN+U (U = 2.4 eV on Ni)", "program": "our DFT code", "known_error": "On oxides and halides with a U in our tests, it missed measured formation enthalpies by 0.03 eV per atom and volumes by 1% on average."}, "notes": ["The values with spin–orbit coupling rest on a further run, with no atom moved and the spins started along c. All the others leave it out. In our tests on six compounds, our DFT code and VASP differed by 0.01 eV per atom on average in the coupling's effect on the formation energy.", "The hull is built from a list of measured and predicted phases of these elements, in the same method. Most of those were relaxed by a learned potential and then loosely by DFT, which in a few left the potential's cell as it was.", "The energies of the metals with a U, and of O₂, F₂ and Cl₂, each have a shift that is fitted to measured formation enthalpies.", "The states at the Fermi level are averaged over about 0.1 eV.", "A label such as O1 counts that element's sites, in the structure's order.", "The formation energy is relative to fcc Yb, Ni's fitted energy, fcc Ir and O₂'s fitted energy.", "r²SCAN binds trivalent Yb too weakly, by about 0.6 eV for each Yb atom beyond its usual error, and divalent YbCl₂ by 0.4, in our tests against measurement. It also puts Yb's filled 4f levels too high, which narrows the gap of a compound of divalent Yb or closes it.", "The magnetic orders were compared without spin–orbit coupling, which is strong on Ir, and can change which is lowest.", "r²SCAN+U can choose the wrong magnetic order, or give one to a crystal that really has none."], "caution": "Some of these results are doubtful; see the notes after them.", "structure": {"cell": {"a": 9.554, "b": 5.327, "c": 5.467, "beta": 125.07}, "sites": [["Yb", "4i", 0.2484, 0, 0.7214], ["Ni", "2a", 0, 0, 0], ["Ir", "2d", 0, 0.5, 0.5], ["O", "4i", 0.2584, 0, 0.1379], ["O", "8j", 0.0729, 0.2519, 0.3237]], "relaxed_in": "r²SCAN+U (U = 2.4 eV on Ni)", "before_relaxation": {"source": "a calculated one from the Alexandria database", "space_group": "C2/m", "cell": {"a": 9.403, "b": 5.431, "c": 5.49, "beta": 125.11}, "sites": [["Yb", "4i", 0.25, 0, 0.7273], ["Ni", "2a", 0, 0, 0], ["Ir", "2d", 0, 0.5, 0.5], ["O", "4i", 0.2596, 0, 0.154], ["O", "8j", 0.0607, 0.2526, 0.3178]]}}, "values": {"formation_energy_eV_per_atom": -2.236, "energy_above_hull_meV_per_atom": 117, "band_gap_eV": 0.0, "states_at_fermi_level_per_eV_per_atom": 0.54, "unenhanced_sommerfeld_coefficient_mJ_per_K2_per_mol_of_atoms": 1.28, "density_g_per_cm3": 10.11, "volume_Å3_per_atom": 11.39, "magnetic_order": "ferrimagnetic", "kind_of_order_is_decided_in_this_method": true, "net_moment_μB_per_formula_unit": 1.0, "formation_energy_with_spin_orbit_eV_per_atom": -2.269, "band_gap_with_spin_orbit_eV": 0.0, "states_at_fermi_level_with_spin_orbit_per_eV_per_atom": 0.64, "dimensions_of_bonding": 3, "is_polar": false, "nearest_neighbours_Å": {"Ir–O": 1.98, "Ni–O": 2.0, "Yb–O": 2.22}, "neighbours": {"Yb": "7 O (5 at 2.22 to 2.28 and 2 at 2.78 Å) [5 more O at 3.23 to 3.25 Å]", "Ni": "6 O (4 at 2.00 and 2 at 2.13 Å) [NiO₆ octahedron, angles 84 to 96°]", "Ir": "6 O (4 at 1.98 and 2 at 2.00 Å) [IrO₆ octahedron, angles 84 to 96°]", "O1": "1 Ir at 2.00 Å, 1 Ni at 2.13 Å and 3 Yb (1 at 2.22 and 2 at 2.78 Å)", "O2": "1 Ir at 1.98 Å, 1 Ni at 2.00 Å (Ir–O–Ni 147°) and 2 Yb at 2.27 and 2.28 Å"}, "shortest_distances_of_other_pairs_Å": {"Yb–Ni": 3.23, "Yb–Ir": 3.25, "Yb–Yb": 3.61, "Ni–Ir": 3.82}, "lowest_mixture_of_other_formulas": [{"formula": "Yb2Ir2O7", "space_group": "Fd-3m", "share_of_atoms": 0.55, "formation_energy_eV_per_atom": -2.212, "structure_is_by_analogy": true}, {"formula": "Yb2O3", "space_group": "Ia-3", "share_of_atoms": 0.25, "formation_energy_eV_per_atom": -3.558, "structure_is_from": "the Materials Project"}, {"formula": "NiO", "space_group": "Fm-3m", "share_of_atoms": 0.2, "formation_energy_eV_per_atom": -1.234, "structure_is_from": "the Materials Project"}], "energy_above_that_mixture_meV_per_atom": 117}, "notes_on_the_results": {"notes": ["DFT reaches this structure both by itself and after a learned potential has taken the relaxation's first steps. No distortion of lower symmetry was looked for, except any that an order of spins or orbitals brings, so the crystal may be unstable against one.", "Through its 7 O, Yb shares edges with 4 Yb, 3 Ni and 3 Ir, and corners with 2 Yb, 1 Ni and 1 Ir. Through its 6 O, Ni shares edges with 6 Yb, and corners with 2 Yb and 6 Ir. Through its 6 O, Ir shares edges with 6 Yb, and corners with 2 Yb and 6 Ni.", "Another structure of this formula, one built by analogy with a form of Ca₂NiIrO₆, in space group P2_1/c, lies 73 meV per atom below the crystal. That structure has a formation energy of −2.309 eV per atom and 11.1 Å³ per atom, and is listed with 20 atoms in its primitive cell. On its own mesh of k-points, that structure's gap is zero in r²SCAN+U (a full calculation may find another magnetic order, and a gap that differs by about 1 eV).", "Occupations of the d shells' natural orbitals, out of 1 for each spin, with U = 2.4 eV on Ni: Ni, majority 1.00, 0.99 × 3, 0.98 and minority 1.00, 0.99 × 2, 0.17, 0.14.", "The electrons with a U may settle in several states, and this is the lowest that a search found in this cell.", "The crystal comes out as a metal with its U, which suits insulators: a U favours moments, and an order of charges or orbitals that would open a gap can be missed."]}, "run_times": {"relaxation_and_ground_state": ["The learned potential PET-OMat, first guess at the structure, which DFT may not use (10 atoms): 9 s on 4 vCPUs (Intel Xeon).", "Our DFT code, r²SCAN+U single point, 14 runs (10 atoms): from 56 s (240 k-points, light settings) to 7.7 min (240 k-points, spin-polarised, light settings) on 4 vCPUs, summing to 43 min.", "Our DFT code, r²SCAN+U single point, 17 runs (spin-polarised): from 45 s (20 atoms, 120 k-points, light settings) to 15 min (10 atoms, 900 k-points) on 16 vCPUs, summing to 1.9 h.", "Our DFT code, r²SCAN+U single point, 3 runs (20 atoms, spin-polarised): from 12 min (392 k-points) to 35 min (450 k-points) on 32 vCPUs (Intel Xeon), summing to 73 min.", "Our DFT code, r²SCAN+U search for the lowest filling of the orbitals, 3 runs (10 atoms, spin-polarised, light settings): from 56 s (3×3×3 k-mesh) to 97 s (24 k-points) on 4 vCPUs (Intel Xeon), summing to 4.0 min.", "Our DFT code, r²SCAN+U relaxation, 6 runs (10 atoms, spin-polarised): from 2.4 min (5×5×5 k-mesh, 6 steps) to 37 min (864 k-points, 19 steps) on 16 vCPUs, summing to 73 min.", "Our DFT code, r²SCAN+U relaxation, 2 runs (20 atoms, spin-polarised, 9 steps): 26 min (192 k-points) and 2.0 h (392 k-points) on 32 vCPUs (Intel Xeon).", "Our DFT code, r²SCAN+U relaxation, with its SCF unconverged, 2 runs (spin-polarised): 2.9 min (10 atoms, 7×7×7 k-mesh) and 4.8 min (20 atoms, 192 k-points) on 16 vCPUs (Intel Xeon).", "Our DFT code, r²SCAN+U single point, with its SCF unconverged (20 atoms, 450 k-points, spin-polarised): 21 min on 16 vCPUs (Intel Xeon).", "Our DFT code, r²SCAN+U single point with band energies, 2 runs (10 atoms, 900 k-points, spin-polarised): 7.3 min (bands at 516 k-points) and 11 min (bands at 10 k-points) on 16 vCPUs.", "Our DFT code, r²SCAN+U single point with density of states (10 atoms, 196 k-points, 1,568-point k-mesh for the density of states, spin-polarised): 4.8 min on 16 vCPUs (Intel Xeon).", "Our DFT code, r²SCAN+U+SOC single point with density of states (10 atoms, 196 k-points, 1,568-point k-mesh for the density of states): 8.7 min on 16 vCPUs (Intel Xeon).", "Together these used 187 vCPU-hours."]}}